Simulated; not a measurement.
{"formula": "YRu4P2", "space_group": "P4_2/mnm", "property": "Bader charges", "method": {"name": "r²SCAN, with Bader's analysis of the density", "program": "our DFT code", "known_error": "In our tests on over 100 crystals, our DFT code's and VASP's mean charges of an element differed by 0.01 e in the median, and by about 0.3 e at most, in perchlorates, where our DFT code's match a calculation with all the electrons."}, "notes": ["A Bader charge is not an oxidation state: in a salt it's usually smaller, and in an alloy it also counts how the atoms share the space.", "Our own script averages the atoms' charges, and gives any maximum of the density on a bond between two like atoms of a non-metal or metalloid to those atoms.", "Electrons between the atoms, as in an electride, count as an atom's unless the density has a maximum there."], "structure": {"cell": {"a": 7.444, "c": 3.758}, "sites": [["Y", "2a", 0, 0, 0], ["Ru", "8i", 0.1642, 0.5727, 0], ["P", "4f", 0.2749, 0.2749, 0]], "relaxed_in": "r²SCAN", "starting_structure": "a calculated one from the Alexandria database"}, "values": {"mean_charges_e": {"Y": 1.75, "Ru": -0.13, "P": -0.63}, "mean_basin_volumes_Å3": {"Y": 14.0, "Ru": 15.1, "P": 14.8}}, "ground_state": {"method": "r²SCAN", "program": "our DFT code", "energy_above_hull_meV_per_atom": 79, "magnetic_order": "none"}, "run_times": {"this_property": ["Our DFT code, r²SCAN single point with Bader charges (14 atoms, 448 k-points): 77 s on 4 vCPUs (Intel Xeon)."]}}